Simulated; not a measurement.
{"material": "amorphous SiO₂/largely crystalline HfO₂ with an oxide layer of 75% W and 25% Sr", "family": "dipole layers between amorphous silica and largely crystalline hafnia", "design": {"dopant": "W", "codopant": "Sr", "share": 25}, "added_cations_1e14_per_cm2": {"Sr": 1.81, "W": 5.44}, "method": "Learned potentials made this structure. NEP89 quenched the two films, and PET-MAD relaxed them, and then, with every mass set to 25 u, melted the middle of the stack at 5000 K, held it at 3200 K for 4.5 ps, cooled it to 1400 K in 9 ps and then to 100 K, and relaxed it. r²SCAN at 500 eV (PAW, Γ point, dipole correction) then relaxed it for up to 12 steps, towards 0.12 eV/Å. Atoms tagged 0 stayed where the potentials put them, and those tagged 2 moved as one body. The undoped stacks' and crystalline oxides' values were calculated beforehand in the DFT code, with the same PAW files. A threshold shift is the vacuum step of a blank, which is the same stack with a layer of HfO₂, less this stack's.", "check_against_measurements": "This method missed its check: for six elements, differences between mean shifts were 0.32 V off, where 0.25 was allowed and predicting no change gives 0.44. That supports a large change's direction, and not its size. The other quantities are unchecked. Measured with Sr alone, in other stacks: the most negative of five caps of unknown dose (Kirsch et al., Applied Physics Letters, 2008), whose shifts were 0.25 to 0.6 V in size (Sivasubramani et al., VLSI Symposium 2007). No measured shift was compared for W.", "limits": "There is no silicon channel, gate metal or fixed charge, and the layer was put at the interface by hand. The potentials have no explicit long-range electrostatics. PET-MAD's energies favour large dipoles more than r²SCAN's do, so it probably exaggerates differences between layers. The slab's free faces can set its gap. The melt's height is fixed by an assumed volume for each oxide, which the added thickness mostly repeats.", "note": "This is one small glass. Its step scatters from glass to glass by 0.6 to 1.2 V, depending on the layer, so only the mean of many is a prediction. A state's shares are as the DFT code divides it among the atoms, and another division would give other shares.", "zero_of_the_shifts": "The blank only adds HfO₂ to HfO₂, which should shift nothing, yet its vacuum step lies 0.26 ± 0.05 V from that of the stack with no layer, for an unknown cause. So the zero of these shifts is unsure by about that much, and those from the blank were mostly more negative than the measured ones.", "threshold_shift_of_all_cells_V": {"mean": -0.501, "standard_error": 0.077, "cells": 128, "mean_from_the_stack_with_no_layer": -0.236}, "r2SCAN": {"vacuum_step_hafnia_less_silica_eV": -0.856, "slab_gap_eV": 3.157, "highest_filled_state_shares": {"O": 0.94, "Si": 0.05, "Hf": 0.0, "W": 0.0, "Sr": 0.02}, "lowest_empty_state_shares": {"O": 0.4, "Si": 0.01, "Hf": 0.01, "W": 0.58, "Sr": 0.0}, "threshold_shift_V": 0.06, "largest_force_left_eV_per_angstrom": 0.073, "dopants": {"Sr": {"effective_coordination_number": 3.97, "oxygen_bond_angstrom": 2.439, "share_of_its_oxygens_on_Si": 0.33, "share_of_its_oxygens_on_Hf": 0.0}, "W": {"effective_coordination_number": 4.2, "oxygen_bond_angstrom": 1.813, "share_of_its_oxygens_on_Si": 0.09, "share_of_its_oxygens_on_Hf": 0.36}}, "Si_O_Si_bridges": 46, "oxygens_on_one_Si": 4, "O_O_bonds": 0}, "structure_from_the_learned_potentials": {"cell_angstrom": [10.5, 10.5, 30.0], "elements": "O Si O O Si O O O Si O O O Si Si O O Si O O Si Si Si O O O O O O O Si Si O O Si O Si Si O Si O O O O O O O Si O O Si O Si O Si O Si O O O Si O O O Si O O Si Si O O O O O O Hf O O Hf O Hf O Hf O O Hf O O O O O O Hf O O Hf Hf O O Hf O Hf O O O O O O Hf Hf Hf O Hf O Hf Hf O Hf O O O O Hf O O O Hf Hf O O Hf O O O Hf O O Hf O O O Hf O O O O O O O O O O W O W Sr O O O W W W O Sr O O O O O W O O O", "tags": "1110100111100111100000000110110111001101000010001111101001101001000010112221222212112121221121211111221121111122211211221122122112221211122212211111111111111111111111111111", "positions_angstrom": [[2.696, 7.821, 12.486], [1.328, 7.782, 11.616], [6.016, 6.222, 8.908], [5.727, 4.44, 7.175], [5.676, 8.531, 10.877], [9.86, 3.636, 5.775], [4.069, 10.345, 7.514], [0.415, 6.444, 12.035], [10.426, 10.419, 10.988], [6.637, 3.918, 9.604], [9.802, 3.84, 11.676], [3.89, 1.062, 5.171], [5.192, 7.603, 5.959], [6.244, 2.492, 10.26], [0.882, 4.985, 9.914], [3.231, 5.786, 9.033], [1.651, 6.176, 9.123], [2.062, 2.992, 5.524], [9.553, 6.292, 5.933], [6.739, 4.906, 8.332], [4.602, 10.347, 5.968], [10.162, 10.208, 6.401], [0.714, 2.523, 7.711], [4.682, 3.587, 5.087], [3.867, 2.398, 7.43], [4.923, 1.037, 15.467], [3.264, 0.579, 12.464], [0.279, 1.008, 5.604], [9.176, 2.396, 9.486], [8.387, 8.634, 9.272], [3.622, 2.554, 5.81], [1.551, 7.546, 10.015], [5.034, 2.28, 11.333], [0.58, 4.872, 11.509], [6.201, 0.14, 6.136], [4.479, 6.776, 8.803], [4.098, 7.318, 13.192], [0.717, 0.918, 9.962], [4.22, 1.172, 8.456], [3.426, 0.918, 9.814], [7.399, 4.626, 5.199], [4.439, 8.884, 5.261], [8.222, 4.952, 7.646], [5.248, 6.187, 5.164], [5.784, 1.545, 8.993], [1.017, 6.368, 7.64], [5.783, 4.693, 5.582], [9.318, 7.638, 8.269], [3.948, 5.677, 13.225], [2.733, 4.63, 13.595], [5.397, 10.114, 11.12], [4.217, 0.81, 11.265], [0.733, 9.292, 11.858], [8.778, 4.847, 6.099], [7.197, 8.175, 10.33], [7.301, 9.563, 6.639], [8.658, 9.953, 5.86], [3.524, 3.41, 14.279], [5.392, 7.692, 12.264], [10.303, 7.266, 7.024], [7.489, 2.43, 11.384], [10.142, 0.188, 7.955], [4.367, 7.405, 7.33], [9.095, 2.448, 11.143], [7.586, 9.566, 8.241], [0.325, 8.695, 6.371], [10.347, 1.604, 8.722], [0.586, 2.57, 6.096], [9.639, 1.079, 11.844], [6.732, 8.081, 6.236], [9.368, 9.477, 10.211], [4.514, 7.99, 9.868], [8.763, 9.432, 22.899], [5.264, 6.71, 23.098], [1.765, 8.184, 24.484], [8.853, 10.454, 19.387], [3.506, 1.788, 24.907], [0.01, 0.347, 23.377], [5.257, 4.18, 22.901], [0.011, 5.596, 23.384], [5.347, 0.242, 19.335], [5.266, 8.183, 24.488], [3.52, 5.323, 21.203], [3.677, 2.772, 20.639], [7.012, 0.346, 23.385], [0.28, 7.331, 15.212], [7.01, 1.785, 24.913], [10.231, 1.236, 17.522], [0.014, 9.479, 24.851], [1.762, 6.709, 23.096], [5.916, 9.126, 16.431], [0.012, 1.359, 19.621], [1.76, 1.46, 23.092], [7.0, 8.037, 21.085], [8.758, 2.932, 24.488], [1.704, 9.222, 20.847], [10.499, 0.057, 21.304], [6.864, 1.089, 17.517], [7.278, 1.192, 19.506], [3.508, 0.034, 21.192], [1.758, 2.931, 24.485], [7.017, 9.479, 24.861], [6.813, 2.788, 20.709], [1.705, 2.54, 19.168], [3.513, 7.039, 24.907], [5.287, 5.218, 19.25], [2.374, 1.78, 15.914], [5.237, 4.019, 20.854], [7.017, 6.606, 19.563], [3.681, 6.468, 19.258], [0.01, 1.784, 24.909], [3.512, 5.596, 23.382], [8.763, 6.71, 23.097], [3.301, 1.173, 19.338], [10.333, 6.473, 19.344], [8.761, 1.462, 23.095], [1.777, 4.003, 20.677], [0.129, 7.979, 20.804], [3.516, 9.482, 24.859], [0.015, 7.037, 24.912], [8.83, 2.509, 19.311], [8.793, 9.071, 20.809], [5.269, 9.43, 22.902], [5.262, 1.458, 23.099], [6.999, 5.32, 21.27], [8.765, 8.183, 24.485], [7.011, 5.595, 23.386], [0.074, 2.831, 21.068], [3.247, 8.006, 20.517], [3.511, 0.346, 23.382], [7.001, 4.228, 24.862], [1.768, 9.431, 22.898], [10.162, 1.494, 14.604], [5.258, 2.934, 24.487], [7.021, 0.034, 21.242], [10.49, 5.311, 21.148], [5.276, 9.224, 20.753], [8.752, 4.182, 22.904], [7.015, 7.036, 24.913], [1.758, 4.18, 22.902], [8.757, 3.914, 20.781], [0.003, 4.228, 24.858], [3.507, 4.231, 24.859], [1.788, 5.564, 19.274], [8.665, 5.236, 19.309], [4.388, 2.123, 17.774], [8.684, 7.726, 19.254], [5.329, 7.82, 19.29], [3.156, 4.362, 16.93], [1.625, 5.258, 14.609], [10.094, 5.901, 17.234], [0.1, 8.6, 16.534], [1.871, 4.245, 12.269], [4.008, 3.101, 16.166], [6.578, 4.314, 13.82], [0.322, 3.62, 16.187], [6.76, 6.714, 17.405], [3.652, 10.244, 17.596], [0.539, 1.789, 16.047], [5.529, 7.279, 16.262], [10.497, 5.385, 15.581], [8.952, 8.993, 16.66], [2.965, 10.181, 14.495], [5.643, 3.71, 15.885], [6.104, 6.355, 14.875], [0.956, 10.054, 15.931], [4.037, 6.806, 17.161], [4.171, 8.02, 14.64], [5.293, 0.274, 17.033], [9.056, 5.078, 14.664], [0.778, 8.045, 18.122], [1.635, 0.002, 19.322]]}, "structure_after_r2SCAN": {"cell_angstrom": [10.5, 10.5, 30.0], "elements": "O Si O O Si O O O Si O O O Si Si O O Si O O Si Si Si O O O O O O O Si Si O O Si O Si Si O Si O O O O O O O Si O O Si O Si O Si O Si O O O Si O O O Si O O Si Si O O O O O O Hf O O Hf O Hf O Hf O O Hf O O O O O O Hf O O Hf Hf O O Hf O Hf O O O O O O Hf Hf Hf O Hf O Hf Hf O Hf O O O O Hf O O O Hf Hf O O Hf O O O Hf O O Hf O O O Hf O O O O O O O O O O W O W Sr O O O W W W O Sr O O O O O W O O O", "tags": "1110100111100111100000000110110111001101000010001111101001101001000010112221222212112121221121211111221121111122211211221122122112221211122212211111111111111111111111111111", "positions_angstrom": [[2.665, 7.826, 12.461], [1.299, 7.756, 11.594], [6.017, 6.22, 8.91], [5.727, 4.44, 7.175], [5.654, 8.517, 10.889], [9.86, 3.636, 5.775], [4.069, 10.345, 7.514], [0.415, 6.402, 12.01], [10.415, 10.414, 10.982], [6.621, 3.905, 9.595], [9.744, 3.842, 11.623], [3.89, 1.062, 5.171], [5.192, 7.603, 5.959], [6.219, 2.48, 10.249], [0.861, 4.969, 9.873], [3.232, 5.78, 9.035], [1.65, 6.165, 9.114], [2.062, 2.992, 5.524], [9.553, 6.292, 5.933], [6.739, 4.906, 8.332], [4.602, 10.347, 5.968], [10.162, 10.208, 6.401], [0.714, 2.523, 7.711], [4.682, 3.587, 5.087], [3.867, 2.398, 7.43], [4.703, 0.727, 15.394], [3.219, 0.569, 12.443], [0.279, 1.008, 5.604], [9.154, 2.378, 9.462], [8.374, 8.626, 9.274], [3.622, 2.554, 5.81], [1.528, 7.536, 9.996], [5.011, 2.266, 11.319], [0.549, 4.835, 11.463], [6.201, 0.14, 6.136], [4.479, 6.776, 8.803], [4.043, 7.204, 13.14], [0.714, 0.915, 9.962], [4.22, 1.172, 8.456], [3.418, 0.912, 9.804], [7.399, 4.626, 5.199], [4.439, 8.884, 5.261], [8.222, 4.952, 7.646], [5.248, 6.187, 5.164], [5.784, 1.532, 8.978], [1.017, 6.368, 7.64], [5.783, 4.693, 5.582], [9.318, 7.638, 8.269], [3.811, 5.586, 13.074], [2.668, 4.497, 13.52], [5.376, 10.1, 11.131], [4.193, 0.793, 11.264], [0.702, 9.268, 11.857], [8.778, 4.847, 6.099], [7.181, 8.177, 10.335], [7.301, 9.563, 6.639], [8.658, 9.953, 5.86], [3.495, 3.293, 14.185], [5.343, 7.64, 12.246], [10.303, 7.266, 7.024], [7.462, 2.391, 11.359], [10.142, 0.188, 7.955], [4.367, 7.405, 7.33], [9.065, 2.436, 11.115], [7.586, 9.566, 8.241], [0.325, 8.695, 6.371], [10.347, 1.604, 8.722], [0.586, 2.57, 6.096], [9.622, 1.079, 11.822], [6.732, 8.081, 6.236], [9.358, 9.475, 10.204], [4.507, 7.997, 9.853], [8.535, 9.108, 22.821], [5.035, 6.385, 23.02], [1.536, 7.86, 24.406], [8.629, 10.16, 19.296], [3.277, 1.464, 24.83], [-0.218, 0.023, 23.3], [5.028, 3.856, 22.823], [-0.218, 5.272, 23.307], [5.122, -0.081, 19.231], [5.037, 7.859, 24.41], [3.302, 5.021, 21.127], [3.463, 2.471, 20.551], [6.783, 0.021, 23.307], [0.224, 7.11, 15.2], [6.781, 1.461, 24.835], [10.038, 1.052, 17.444], [-0.215, 9.155, 24.773], [1.533, 6.385, 23.018], [5.755, 8.838, 16.431], [-0.214, 1.072, 19.554], [1.532, 1.136, 23.014], [6.776, 7.735, 21.003], [8.529, 2.608, 24.411], [1.475, 8.92, 20.765], [10.27, -0.249, 21.224], [6.616, 0.844, 17.44], [7.049, 0.897, 19.42], [3.28, -0.273, 21.107], [1.53, 2.607, 24.407], [6.788, 9.155, 24.783], [6.574, 2.486, 20.615], [1.485, 2.247, 19.102], [3.285, 6.715, 24.83], [5.059, 4.923, 19.171], [2.181, 1.572, 15.694], [5.011, 3.72, 20.777], [6.8, 6.306, 19.489], [3.457, 6.166, 19.176], [-0.218, 1.46, 24.831], [3.283, 5.272, 23.305], [8.534, 6.386, 23.019], [3.069, 0.87, 19.261], [10.123, 6.17, 19.29], [8.532, 1.138, 23.018], [1.561, 3.697, 20.604], [-0.097, 7.676, 20.744], [3.287, 9.158, 24.781], [-0.214, 6.713, 24.834], [8.601, 2.209, 19.25], [8.566, 8.776, 20.725], [5.04, 9.106, 22.825], [5.033, 1.134, 23.021], [6.776, 5.01, 21.189], [8.536, 7.859, 24.408], [6.782, 5.271, 23.308], [-0.151, 2.534, 20.997], [3.016, 7.704, 20.44], [3.282, 0.022, 23.304], [6.773, 3.904, 24.784], [1.539, 9.106, 22.82], [9.904, 1.123, 14.552], [5.029, 2.609, 24.409], [6.791, -0.272, 21.154], [10.264, 5.007, 21.077], [5.049, 8.916, 20.672], [8.524, 3.858, 22.826], [6.787, 6.711, 24.835], [1.53, 3.856, 22.824], [8.523, 3.616, 20.702], [-0.225, 3.903, 24.78], [3.278, 3.906, 24.781], [1.569, 5.25, 19.207], [8.457, 4.935, 19.228], [4.13, 1.811, 17.694], [8.475, 7.422, 19.183], [5.101, 7.516, 19.222], [2.973, 4.074, 16.858], [1.552, 5.079, 14.552], [9.974, 5.6, 17.162], [0.004, 8.351, 16.527], [1.804, 4.117, 12.191], [3.824, 2.817, 16.086], [6.514, 3.991, 13.901], [0.148, 3.339, 15.965], [6.564, 6.408, 17.344], [3.422, 9.93, 17.511], [0.35, 1.48, 15.935], [5.337, 6.995, 16.212], [10.404, 5.138, 15.505], [8.843, 8.68, 16.633], [2.755, 9.947, 14.344], [5.491, 3.379, 15.918], [5.882, 6.049, 14.823], [0.834, 9.85, 15.959], [3.831, 6.531, 17.078], [4.081, 7.848, 14.613], [5.065, -0.026, 16.972], [8.966, 4.938, 14.548], [0.639, 7.751, 18.114], [1.399, -0.292, 19.24]]}, "run_times": ["melt and quench of 2 cells with the learned potential PET-MAD, 64 runs (172 atoms): 2,326 to 5,954 s each on 4 vCPUs (AMD EPYC, Intel Xeon).", "r²SCAN relaxation, 128 runs (172 atoms): 147 to 1,812 s each on 16 vCPUs (AMD EPYC, Intel Xeon).", "HSE06 single point, 4 runs (172 atoms): 486 to 867 s each on 16 vCPUs (AMD EPYC, Intel Xeon)."]}